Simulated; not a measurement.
{"formula": "ScVO2(SeO3)2", "space_group": "P2_1/c", "property": "point defect", "of": {"defect": "interstitial Sc"}, "method": {"name": "HSE06 supercell at one k-point, with the atoms held where r²SCAN left them after a search in PBEsol, and corrected for its size", "program": "VASP 6.6.1, with our DFT code for the band gap and the permittivities, and pydefect 0.10.1 for the correction"}, "notes": ["Charges from +3 to −1 were calculated, in a supercell of 96 atoms whose images lie 9.2 Å apart. There, at one mean-value k-point, away from Γ, VASP relaxed 14 defect structures with PBEsol, and then, with r²SCAN, the best at each charge that the defect held. A relaxation stops, often at its first step in the second functional, once it is predicted to gain under 4 meV more in the first or 8 meV in the second, and that gain is counted. One that runs out of steps may have up to 50 meV left. The size correction (after Kumagai and Oba) uses a static permittivity of 7.0 to 10.4 by axis.", "VASP then ran HSE06 on five of the defect's structures and on the perfect cell, with the atoms held. Those are the states that were stable in r²SCAN or might become so, with any other spin that lay lowest in PBEsol but that neither of the two could hold, and the hybrid hasn't tested any other charge. The valence-band top is the perfect cell's highest level, moved by r²SCAN's step from its k-point to the true top, and the gap of 4.0 eV is HSE06's by our DFT code.", "Where Sc has a partly filled d or f shell, its levels are less sure, since its structures and spins come from semilocal functionals, and a hybrid too can misplace such a shell.", "Each charge's spin was chosen at a k-point that splits degenerate levels, and in PBEsol unless another came close there, so a higher one may be the true one. Only its likeliest places were calculated, so a lower one may have been missed. Only the nearest neighbours are listed, so longer bonds may be left out.", "In such a compound of V, HSE06's gap may be too wide as well as too narrow, and the levels' depths err with it.", "The remaining notes are on the crystal's structure and ground state.", "A real form can lie above another if it is made at high pressure or temperature. DFT can also misrank two forms, as r²SCAN puts rutile above anatase, and hcp Co above bcc.", "In our tests on thirteen oxides of pentavalent V, the gap in r²SCAN was from 13% narrower than the measured one to 30% wider, and more often wider."], "caution": "Some of these results are doubtful; see the notes after them.", "values": {"host_band_gap_eV": 3.96, "stable_charges": null, "transition_levels": [{"charges": "+3/+1", "above_valence_band_eV": 1.89, "below_conduction_band_eV": 2.07}, {"charges": "+1/0", "above_valence_band_eV": 2.45, "below_conduction_band_eV": 1.51}, {"charges": "0/-1", "above_valence_band_eV": null, "below_conduction_band_eV": null}]}, "structure": {"cell": {"a": 6.621, "b": 15.919, "c": 6.683, "beta": 92.87}, "sites": [["Sc", "4e", 0.0584, 0.1983, 0.3555], ["V", "4e", 0.3314, 0.0166, 0.3152], ["Se", "4e", 0.0417, 0.1049, 0.851], ["Se", "4e", 0.4338, 0.684, 0.9731], ["O", "4e", 0.0247, 0.1766, 0.0361], ["O", "4e", 0.07, 0.1818, 0.6776], ["O", "4e", 0.1205, 0.0688, 0.3676], ["O", "4e", 0.2088, 0.5809, 0.6926], ["O", "4e", 0.2511, 0.6836, 0.1374], ["O", "4e", 0.37, 0.2177, 0.3828], ["O", "4e", 0.4242, 0.0618, 0.1301], ["O", "4e", 0.4956, 0.5723, 0.9694]], "relaxed_in": "r²SCAN", "starting_structure": "a measured one from the Crystallography Open Database"}, "ground_state": {"method": "r²SCAN", "program": "our DFT code", "energy_above_hull_meV_per_atom": 7, "magnetic_order": "none"}, "notes_on_the_results": {"notes": ["The study in r²SCAN has these doubts. At a charge of −1, but for the move of the conduction-band bottom to HSE06's, electrons are bound hardly more deeply than in the perfect crystal, if at all, and may lie on the host. So that charge isn't counted. Whether a charge more negative than 0 is stable isn't known, since that turns on an energy that this method can't give. The hybrid ran only on its structures, so a level beside a charge of −1 isn't settled here either.", "As the Fermi level rises through the gap, the defect's charge seems to go from +3 to +1, then 0, then −1. (+3/+1) lies 1.89 eV above the valence-band top and 2.07 eV below the conduction-band bottom. It takes more than one electron at once (negative U), and there the charge +2 lies 0.41 eV higher. (+1/0) lies 2.45 eV above the valence-band top and 1.51 eV below the conduction-band bottom. (0/−1) isn't settled, and came out 2.72 eV above the valence-band top and 1.23 eV below the conduction-band bottom.", "Counting from the valence-band top, the study from r²SCAN's energies, in the same gap, has (+3/+1) at 2.02 eV; (+1/0) at 2.36 eV; (0/−1) at 2.94 eV. Not all of that study's levels are settled.", "At a charge of +3, it has 6 O at 1.99 to 2.29 Å, and one O atom has moved 1.3 Å towards it. At a charge of +1, with two unpaired electrons and 75% of the atoms' spin on one V and one Se, it has 5 O at 1.98 to 2.25 Å, and one O atom has moved 1.2 Å towards it. At a charge of 0, with one unpaired electron and 84% of the atoms' spin on one V, it has 5 O at 2.01 to 2.25 Å, and one O atom has moved 1.2 Å towards it. At a charge of −1, with two unpaired electrons and 82% of the atoms' spin on two V, it has 5 O at 2.05 to 2.23 Å, and one O atom has moved 1.3 Å towards it.", "At a charge of −1, HSE06 leaves a force of 1.0 eV/Å, net of any in the perfect cell, on an atom, so that state might gain up to some tenths of an eV by relaxing.", "In r²SCAN another spin lay about as low at a charge of +1. The hybrid may not have been run with that spin, so such a charge may be more stable than it seems here.", "The remaining notes are on the crystal's structure and ground state.", "The crystal lies 7 meV per atom above another structure of this formula, a measured one (COD 4336278) in space group P2_1/c too but with its atoms arranged differently."], "on_the_method": {"known_error": "This sort of defect wasn't checked systematically, but donors' levels deeper than 0.1 eV were 0.3 eV from measured ones on average, and anion vacancies' 0.5 eV."}}, "run_times": {"this_property": ["Our DFT code, r²SCAN single point (48 atoms, 16 k-points): 14 s on 16 vCPUs (AMD EPYC).", "Our DFT code, HSE06 single point with band energies (48 atoms, 16 k-points, bands at 1 k-point): 7.8 min on 32 vCPUs (AMD EPYC).", "Our DFT code, r²SCAN single point with band energies (48 atoms, 30 k-points, bands at 4 k-points): 20 s on 16 vCPUs (AMD EPYC).", "Our DFT code, r²SCAN DFPT Γ-point phonons, permittivity and Born charges with their ground state (48 atoms, 24 k-points, further k-points of its own for the field's response): 5.2 min on 16 vCPUs (AMD EPYC).", "pydefect, finite-size charge corrections, 22 runs: 2 to 4 s each on 4 vCPUs, summing to 64 s.", "Its runs, timed or not, include those on the perfect crystal, and the semilocal search for the defect's structures."]}}